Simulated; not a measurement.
{"property": "hyperfine couplings of a paramagnetic defect, as ESR and ENDOR would see them", "host": "hafnon, HfSiO₄", "formula": "HfSiO4", "defect": "Si on a site of Hf next to Si on a site of Hf", "symbol": "Si_Hf–Si_Hf", "charge": 3, "spin_S": "3/2", "method": "Every coupling is calculated by DFT, and not measured, in the plane-wave PAW program VASP 6.6.1 (a patched build), with the tensors as in Szász, Hornos, Marsman and Gali (Phys. Rev. B 88, 075202). Each is under its method's name: the screened hybrid HSE06; DD-PBE0, an unscreened hybrid with a share of 1/ε∞ = 0.269 of exact exchange (with ε∞ from r²SCAN in our DFT code); the meta-GGA r²SCAN; or the GGA PBEsol. With less exact exchange a trapped carrier tends to spread further. The cell has 180 sites, on r²SCAN's lattice from our DFT code, with the Γ point alone, a cutoff of 400 eV and the PAW files Hf_sv, O and Si_GW. The starting structure and the spin came from an earlier search over sites, shapes and spins, in r²SCAN and HSE06 in our DFT code. HSE06 relaxed it at that spin, aiming at forces under 0.05 eV/Å. Each method was then made self-consistent at that one structure and spin, from HSE06's orbitals. The contact term includes VASP's perturbative term for the core's polarisation at O, which VASP finds with a GGA's potential in every method. It leaves out the frozen core's polarisation at Hf and Si. No quadrupole coupling is given for Hf, as the field gradient there depends too much on the PAW file or on spin–orbit coupling. No zero-field splitting is given, since this method can't give one for spins on heavier atoms or on separate anions. The calculation is scalar-relativistic, with no spin–orbit coupling, and so has no g shift and no orbital term. It has no vibrations either. Nuclear spins, moments and abundances are from EasySpin's table, after Stone (IAEA INDC(NDS)-0658 and 0650).", "lab_check": "For nuclei other than transition-metal guests' own, the method passed its check against 73 measured couplings of 45 centres: HSE06's median error in a coupling's size was 7%, with 65 within 30%. DD-PBE0's was 7%, r²SCAN's 10% and PBEsol's 19%. HSE06's median error in 16 measured quadrupole couplings' sizes was 8%, and 58 of 71 centres had the point group of their source's model. Signs weren't checked, and many of the measured values were read from abstracts or from others' tables. Another 8 measured centres have no finished calculation.", "known_error": "In tests in HSE06 on a few centres, the largest coupling of the atom with the most spin changed by up to 7% in a cell twice as large (5 centres, in SiC, AlN, Si₃N₄ and HfO₂), by up to 3% with a higher cutoff and finer grids (9 centres), and by under 1% when relaxed further (10). In the first two of those tests, weaker couplings changed by up to 11% and 6%. All of those were at the Γ point. For five more centres in smaller cells of InGaZnO₄, In₂O₃ and ZnO, three of them at a mean-value point, the higher cutoff and finer grids changed none by over 4%. In narrower gaps the spin reaches further, and the errors are larger: for Se⁺ in Si, in PBEsol, 512 sites on a mesh changed the nearest Si's coupling by about 20%, and a weaker one by over a factor of two. Each PAW file was tested on a few small radicals or free ions, against all-electron X2C in PySCF in the same functional, with the coupling's operator by our own code. Each isotope below has VASP's error in a for the worst test with s-like spin, and for the worst with pure p or d spin, whose a comes from polarisation alone, where there was such a test. Those errors are percentages of the all-electron HSE06 value, and a positive one lies on the side away from zero. With p or d spin, much of r²SCAN's and PBEsol's difference from HSE06 in a is this error in the core's treatment, so b and the atoms' spins compare the functionals more fairly. The field gradients weren't tested in that way. Quadrupole couplings of B, Zn, Ga, Ge and In may be somewhat off. Searching 61 defects again, with three times the random moves, found a lower state at 7 of their 183 stable charges (4%).", "definitions": "Couplings are for H = S·A·I, with the state's whole spin S, and include the sign of the isotope's magnetic moment. The isotropic part a is the contact term. The axial part b is half of the dipolar principal value of largest size, so an axial tensor has a + 2b along its axis and a − b across it. At g = 2, 28.0 MHz splits a line by 1 mT. Vzz is the electric field gradient's principal value of largest size, and η is |Vxx − Vyy|/|Vzz|. In the methods other than HSE06, b and Vzz are from the principal values whose axes lie nearest to HSE06's. An atom's spin is the net spin, in electrons, of all the space that is nearer to it than to any other atom, so a vacancy's is shared among its neighbours. The parts by angular momentum are those within its PAW sphere, which misses much of a diffuse orbital and can take in some of a neighbour's. Places are in Å from the defect's middle. They and the axes are in the Cartesian frame of the primitive cell below. A small v is a vacancy.", "notes": ["Another state, with Sz = 1/2, was relaxed too, and in HSE06 lies 0.15 eV above this one. That one has opposed spins, and so is a mixture of spin states, whose own energies usually lie further apart."], "structure_in_HSE06": {"in_words": "One Si lies between the sites, with 4 O at 1.60 to 1.71 Å. One Si lies between the sites, with 4 O at 1.60 to 1.67 Å. An 8-fold site of Hf is empty, 1.84 Å from the Si and 2.10 Å from the Si. An 8-fold site of Hf is empty, 5.05 Å from the Si and 2.05 Å from the Si. The two empty sites are 3.61 Å apart. Those two atoms are 3.90 Å apart. A host's atom between the sites, with an empty site beside it, has sometimes just swung aside, with its bonds whole.", "atoms_as_element_x_y_z_spin": ["Si -2.08 1.27 0.99 0.00", "Si 0.71 -1.10 -0.34 0.00", "O -3.09 0.04 0.90 0.00", "O 1.05 -0.22 0.95 0.00", "O 0.32 -0.22 -1.62 0.00", "O -1.03 1.86 -0.08 0.00", "O -1.16 1.17 2.34 0.00", "O 2.00 -2.13 -0.56 0.00", "O -0.60 -2.11 -0.10 0.00", "O -2.89 2.74 1.31 0.00", "O 2.26 1.99 -0.67 0.89", "O 4.40 -0.01 -1.53 0.89", "O 2.39 -1.40 -3.09 0.07", "O -2.32 -0.06 -1.62 0.00", "O -1.02 -1.44 2.48 0.00", "O 2.46 1.22 -3.17 0.82", "O 3.69 -0.09 1.01 0.02", "Hf -0.81 3.47 2.06 0.00", "Si -4.40 -0.09 1.97 0.00", "O -4.29 1.94 -0.70 0.00", "Si 2.29 -3.42 0.47 0.00", "Si -0.92 -3.41 -1.09 0.00", "Si -4.28 3.14 0.38 0.00"]}, "spin_on_all_atoms_by_element": {"HSE06": {"Hf": -0.03, "O": 3.05, "Si": -0.03}, "DD-PBE0": {"Hf": -0.03, "O": 3.05, "Si": -0.02}, "r²SCAN": {"Hf": -0.03, "O": 3.07, "Si": -0.04}, "PBEsol": {"Hf": -0.03, "O": 3.06, "Si": -0.02}}, "isotopes": {"²⁹Si": {"I": "1/2", "γ/2π_MHz/T": -8.465, "natural_abundance_percent": 4.6832, "tests_on_radicals": {"with s-like spin": {"all_electron_a_in_HSE06_MHz": -416, "VASP's_error_percent": {"HSE06": 1, "r²SCAN": -5, "PBEsol": 2}}, "with pure p spin": {"all_electron_a_in_HSE06_MHz": -145, "VASP's_error_percent": {"HSE06": 3, "r²SCAN": -15, "PBEsol": 8}}, "VASP's_error_in_b_in_HSE06_percent": -1}}, "¹⁷O": {"I": "5/2", "γ/2π_MHz/T": -5.774, "Q_barn": -0.0256, "natural_abundance_percent": 0.038, "tests_on_radicals": {"with s-like spin": {"all_electron_a_in_HSE06_MHz": -275, "VASP's_error_percent": {"HSE06": 3, "r²SCAN": 15, "PBEsol": 6}}, "with pure p spin": {"all_electron_a_in_HSE06_MHz": -58.8, "VASP's_error_percent": {"HSE06": 5, "r²SCAN": 69, "PBEsol": 19}}, "VASP's_error_in_b_in_HSE06_percent": 2}}, "¹⁷⁷Hf": {"I": "7/2", "γ/2π_MHz/T": 1.728, "Q_barn": 3.37, "natural_abundance_percent": 18.6, "tests_on_radicals": {"with pure d spin": "none", "with s-like spin": {"all_electron_a_in_HSE06_MHz": 511, "VASP's_error_percent": {"HSE06": 10, "r²SCAN": 10, "PBEsol": 12}}, "VASP's_error_in_b_in_HSE06_percent": -7}}}, "about_the_shells": "No symmetry was imposed on the runs. The approximate point group has those of the crystal's operations that keep the nearby atoms within 0.07 Å (0.2 Å in a flexible network, if its bonds match), and the main spins and their couplings within 15%, in HSE06 or on a mesh if one was run. Spins and tensors are averaged over it, since the supercell and its k-point often have less symmetry than the defect. Where they split like nuclei by more than that, the group found is too low. A shell is the nuclei of one element that lie about as far from the defect's middle and whose principal values match within about 5% of the largest, by symmetry or by chance. Its values are their mean, and its place, neighbours and axis are those of one of them. Only the defect's own atoms, those with the most spin and the most strongly coupled are given, and none that lies nearly as close to the defect's image in the next cell. The values are for one frozen structure, whose spin can be gathered on fewer atoms than ESR finds. A real centre that hops or tunnels between like distortions shows their average, and one on another of the host's sites may differ.", "approximate_point_group": "C1", "shells": [{"nucleus": "²⁹Si", "count": 1, "role": "the defect's own", "place_Å": "0.71 -1.10 -0.34", "from_the_nearest_atom_with_the_most_spin_Å": 4.03, "neighbours": "4 O at 1.60 to 1.67 Å", "spin_on_each_atom": {"HSE06": 0.0, "DD-PBE0": 0.0, "r²SCAN": 0.0, "PBEsol": 0.0}, "isotropic_a_MHz": {"HSE06": 0.1, "DD-PBE0": 0.09, "r²SCAN": 0.15, "PBEsol": 0.19}, "axial_b_MHz": {"HSE06": -0.17, "DD-PBE0": -0.18, "r²SCAN": -0.16, "PBEsol": -0.14}, "principal_values_in_HSE06_MHz": [0.3, 0.26, -0.25], "axis_of_b_in_HSE06": "0.62 0.68 -0.38"}, {"nucleus": "²⁹Si", "count": 1, "role": "the defect's own", "place_Å": "-2.08 1.27 0.99", "from_the_nearest_atom_with_the_most_spin_Å": 7.06, "neighbours": "4 O at 1.60 to 1.71 Å", "spin_on_each_atom": {"HSE06": 0.0, "DD-PBE0": 0.0, "r²SCAN": 0.0, "PBEsol": 0.0}, "isotropic_a_MHz": {"HSE06": 0.14, "DD-PBE0": 0.13, "r²SCAN": 0.13, "PBEsol": 0.06}, "axial_b_MHz": {"HSE06": -0.08, "DD-PBE0": -0.08, "r²SCAN": -0.07, "PBEsol": -0.07}, "principal_values_in_HSE06_MHz": [0.23, 0.21, -0.02], "axis_of_b_in_HSE06": "0.88 0.11 -0.46"}, {"nucleus": "¹⁷O", "count": 1, "place_Å": "2.26 1.99 -0.67", "from_the_nearest_atom_with_the_most_spin_Å": 3.05, "neighbours": "1 Si at 1.71 Å and 1 Hf at 2.33 Å", "spin_on_each_atom": {"HSE06": 0.886, "DD-PBE0": 0.895, "r²SCAN": 0.806, "PBEsol": 0.649}, "spin_in_its_sphere_in_HSE06": {"s": 0.013, "p": 0.705}, "isotropic_a_MHz": {"HSE06": -17.4, "DD-PBE0": -17.9, "r²SCAN": -33.2, "PBEsol": -9.03}, "core's_part_of_a_in_HSE06_MHz": 37.1, "axial_b_MHz": {"HSE06": -42.9, "DD-PBE0": -43.4, "r²SCAN": -39.1, "PBEsol": -29.0}, "principal_values_in_HSE06_MHz": [-103, 27.1, 23.8], "axis_of_b_in_HSE06": "0.97 -0.22 0.12", "quadrupole_coupling_eQVzz/h_MHz": {"HSE06": -14.2, "DD-PBE0": -14.4, "r²SCAN": -12.5, "PBEsol": -8.46}, "η_in_HSE06": 0.39}, {"nucleus": "¹⁷O", "count": 1, "place_Å": "2.46 1.22 -3.18", "from_the_nearest_atom_with_the_most_spin_Å": 2.82, "neighbours": "1 Si at 1.68 Å and 1 Hf at 2.18 Å", "spin_on_each_atom": {"HSE06": 0.818, "DD-PBE0": 0.831, "r²SCAN": 0.734, "PBEsol": 0.624}, "spin_in_its_sphere_in_HSE06": {"s": 0.013, "p": 0.665}, "isotropic_a_MHz": {"HSE06": -17.7, "DD-PBE0": -18.2, "r²SCAN": -31.5, "PBEsol": -9.66}, "core's_part_of_a_in_HSE06_MHz": 35.1, "axial_b_MHz": {"HSE06": -41.6, "DD-PBE0": -42.3, "r²SCAN": -37.8, "PBEsol": -29.6}, "principal_values_in_HSE06_MHz": [-101, 24.2, 23.6], "axis_of_b_in_HSE06": "-0.26 -0.45 0.85", "quadrupole_coupling_eQVzz/h_MHz": {"HSE06": -13.6, "DD-PBE0": -13.9, "r²SCAN": -11.8, "PBEsol": -8.55}, "η_in_HSE06": 0.65}, {"nucleus": "¹⁷O", "count": 1, "role": "the one with the most spin in HSE06", "place_Å": "4.40 -0.01 -1.53", "neighbours": "1 Si at 1.70 Å and 1 Hf at 2.36 Å", "spin_on_each_atom": {"HSE06": 0.894, "DD-PBE0": 0.902, "r²SCAN": 0.833, "PBEsol": 0.694}, "spin_in_its_sphere_in_HSE06": {"s": 0.012, "p": 0.704}, "isotropic_a_MHz": {"HSE06": -14.1, "DD-PBE0": -14.6, "r²SCAN": -30.5, "PBEsol": -6.78}, "core's_part_of_a_in_HSE06_MHz": 37.0, "axial_b_MHz": {"HSE06": -43.4, "DD-PBE0": -43.8, "r²SCAN": -40.5, "PBEsol": -29.1}, "principal_values_in_HSE06_MHz": [-101, 30.1, 28.6], "axis_of_b_in_HSE06": "0.22 0.97 0.10", "quadrupole_coupling_eQVzz/h_MHz": {"HSE06": -14.9, "DD-PBE0": -15.0, "r²SCAN": -13.6, "PBEsol": -8.95}, "η_in_HSE06": 0.34}, {"nucleus": "¹⁷O", "count": 1, "place_Å": "3.53 3.20 -4.46", "from_the_nearest_atom_with_the_most_spin_Å": 4.43, "neighbours": "1 Si at 1.64 Å and 2 Hf at 2.15 to 2.22 Å", "spin_on_each_atom": {"HSE06": 0.062, "DD-PBE0": 0.059, "r²SCAN": 0.073, "PBEsol": 0.081}, "spin_in_its_sphere_in_HSE06": {"s": 0.002, "p": 0.056}, "isotropic_a_MHz": {"HSE06": -3.92, "DD-PBE0": -3.95, "r²SCAN": -4.71, "PBEsol": -2.56}, "core's_part_of_a_in_HSE06_MHz": 3.09, "axial_b_MHz": {"HSE06": -3.84, "DD-PBE0": -3.7, "r²SCAN": -4.3, "PBEsol": -4.39}, "principal_values_in_HSE06_MHz": [-11.6, -0.13, -0.03], "axis_of_b_in_HSE06": "0.30 0.87 -0.39", "quadrupole_coupling_eQVzz/h_MHz": {"HSE06": -2.43, "DD-PBE0": -2.46, "r²SCAN": -2.24, "PBEsol": -2.19}, "η_in_HSE06": 0.81}, {"nucleus": "²⁹Si", "count": 1, "place_Å": "5.71 -0.09 -2.60", "from_the_nearest_atom_with_the_most_spin_Å": 1.7, "neighbours": "4 O at 1.60 to 1.70 Å", "spin_on_each_atom": {"HSE06": -0.005, "DD-PBE0": -0.005, "r²SCAN": -0.01, "PBEsol": -0.008}, "spin_in_its_sphere_in_HSE06": {"s": -0.004, "p": -0.009, "d": 0.002}, "isotropic_a_MHz": {"HSE06": 10.9, "DD-PBE0": 10.9, "r²SCAN": 11.6, "PBEsol": 10.5}, "axial_b_MHz": {"HSE06": -0.38, "DD-PBE0": -0.38, "r²SCAN": -0.32, "PBEsol": -0.26}, "principal_values_in_HSE06_MHz": [11.6, 11.0, 10.1], "axis_of_b_in_HSE06": "0.71 -0.22 -0.67"}, {"nucleus": "¹⁷⁷Hf", "count": 1, "place_Å": "2.34 3.31 -2.59", "from_the_nearest_atom_with_the_most_spin_Å": 4.05, "neighbours": "8 O at 2.04 to 2.33 Å", "spin_on_each_atom": {"HSE06": -0.019, "DD-PBE0": -0.019, "r²SCAN": -0.02, "PBEsol": -0.017}, "spin_in_its_sphere_in_HSE06": {"s": -0.001, "p": -0.001, "d": -0.018}, "isotropic_a_MHz": {"HSE06": -9.43, "DD-PBE0": -9.47, "r²SCAN": -9.38, "PBEsol": -7.75}, "axial_b_MHz": {"HSE06": -0.23, "DD-PBE0": -0.24, "r²SCAN": -0.21, "PBEsol": -0.04}, "principal_values_in_HSE06_MHz": [-9.89, -9.42, -8.98]}], "agreement_between_methods": {"about": "Each is against HSE06. The overlap is 1 − Σ|s − s′|/Σ(|s| + |s′|) over all atoms, and is 1 where their spins are the same. The counts and the mean are over the shells above that have a principal value of 5 MHz or more in HSE06, and the mean is of the changes' sizes, in the principal value whose axis lies nearest to that of HSE06's largest. DD-PBE0 has nearly HSE06's share of exact exchange in this host, so their agreement is little test.", "DD-PBE0": {"overlap_of_the_atoms'_spins": 0.99, "shells_with_the_same_sign_of_a": "6 of 6", "same_strongest_shell": true, "mean_change_in_the_largest_principal_value_percent": 1}, "r²SCAN": {"overlap_of_the_atoms'_spins": 0.92, "shells_with_the_same_sign_of_a": "6 of 6", "same_strongest_shell": false, "mean_change_in_the_largest_principal_value_percent": 8}, "PBEsol": {"overlap_of_the_atoms'_spins": 0.79, "shells_with_the_same_sign_of_a": "6 of 6", "same_strongest_shell": false, "mean_change_in_the_largest_principal_value_percent": 22}}, "host_crystal": {"space_group": "I4_1/amd", "primitive_cell_Å": ["3.2906 3.2906 2.9854", "-3.2906 -3.2906 2.9854", "3.2906 -3.2906 -2.9854"], "supercell_matrix": [[3, 1, 1], [-1, 0, 2], [-2, -3, -2]], "nearest_image_Å": 13.7}, "run_times": ["a rough start in PBEsol or PBEsol+U, an HSE06 relaxation, and the couplings in HSE06 and then in the three other methods, in VASP (180 atoms): 18,873 s on 16 vCPUs (AMD EPYC).", "a rough start in PBEsol or PBEsol+U and an HSE06 relaxation of the other state, in VASP (180 atoms): 9,108 s on 16 vCPUs (Intel Xeon)."]}